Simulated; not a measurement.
{"formula": "CdSiP2", "space_group": "I-42d", "property": "the electronic and static permittivities, Born charges and optical vibrations at Γ", "method": {"name": "the dielectric response, starting from the crystal as relaxed in r²SCAN+D3", "program": "our DFT code", "run_in": "r²SCAN+D3", "as_run": ["Our DFT code calculated the response to a field and the vibrations at Γ by perturbation theory in r²SCAN+D3, for the relaxed crystal. The k-mesh may be coarse for the vibrations. It wasn't refined further, since a small error in their forces would change the static permittivity by under 4%."], "by_quantity": ["birefringence: r²SCAN+D3, of the electrons alone, at long wavelengths; in size", "refractive index: r²SCAN+D3, of the electrons alone, at long wavelengths"], "in_general": "Perturbation theory gives the electronic permittivity and, except in most magnets, the Born charges. Where it can't take the ground state's functional, another stands in. Harmonic vibrations give the ions' part. Against measurements, r²SCAN's electronic permittivity was typically 5% off (HSE06's 2%), at worst 31% high or 66% low, and the top frequency 3%. Across 120 crystals, r²SCAN's static permittivity was typically 4% off below 20, and 21% above. Our DFT code gives the electrons' response and force constants. A repeat uses VASP. Our own scripts take slopes where runs give only forces or Berry phases, impose symmetry and sum rules, find the modes, and apply Gonze and Lee's formulas."}, "caution": "Some of these results are doubtful; see the notes after them.", "values": {"electronic_permittivity": 9.57, "static_permittivity": 12.0, "refractive_index": 3.093, "birefringence": 0.049, "lowest_optical_vibration_at_Γ_in_cm⁻¹": 68, "highest_vibration_at_Γ_without_the_longitudinal_shift_in_cm⁻¹": 488, "highest_vibration_at_Γ_with_the_longitudinal_shift_in_cm⁻¹": 512}, "structure": {"cell": {"a": 5.669, "c": 10.42}, "sites": [["Cd", "4a", 0, 0, 0], ["Si", "4b", 0, 0, 0.5], ["P", "8d", 0.2958, 0.25, 0.125]], "relaxed_in": "r²SCAN+D3", "starting_structure": "a calculated one from the Open Quantum Materials Database"}, "notes_on_the_results": {"notes": ["Our DFT code calculated the response to a field and the vibrations at Γ by perturbation theory in r²SCAN+D3, for the relaxed crystal. The k-mesh may be coarse for the vibrations. It wasn't refined further, since a small error in their forces would change the static permittivity by under 4%.", "Electronic permittivity ε∞, with the ions held: 9.67 in the plane of a and b and 9.37 along c, with a mean of 9.57. Well below the gap and above the vibrations, the mean gives a refractive index of 3.093, and the birefringence is 0.049, with the lower index for a field along c.", "Born charges in e, as means over directions: Cd +1.98 (principal values +1.65, +2.14 and +2.14), Si +2.35, P −2.16 (principal values −2.50, −2.15 and −1.83).", "Static permittivity, with the ions free and the cell held: 12.1 in the plane of a and b and 11.6 along c, with a mean of 12.0. Of the 2.39 that the ions add to the mean, 0.58 comes from the vibration at 488 cm⁻¹ (kinetic energy 53% Si and 47% P), 0.49 from that at 156 cm⁻¹ (35% Cd, 34% P and 31% Si) and 0.38 from that at 300 cm⁻¹ (85% P). The polar vibrations' mean frequency, weighted by what each adds and taken over inverse squares, is 241 cm⁻¹. That leaves out those under 111 cm⁻¹, which together add only 0.03.", "Optical vibrations at Γ, without the longitudinal shift, in cm⁻¹: 68* (×2), 89, 111*, 156* (×2), 252* (×2), 285* (×2), 300*, 300, 318, 329, 390, 451, 456* (×2), 488* (×2), 488*. Those marked * are infrared-active. The lowest one's kinetic energy is 82% Cd and 16% P, and the highest one's 55% P and 45% Si. With the field that a long polar wave brings, the highest frequency in any direction is 512 cm⁻¹, and that vibration's kinetic energy is 54% Si and 45% P."]}, "run_times": {"this_calculation": ["Our DFT code, r²SCAN+D3 DFPT Γ-point phonons, permittivity and Born charges with their ground state (8 atoms, 5×5×5 k-mesh, 5×5×5 k-mesh for the density and further k-points of its own for the field's response): 17 s on 16 vCPUs (AMD EPYC)."]}}